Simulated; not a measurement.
{"formula": "Ba8Pd3Au2", "space_group": "Cmmm", "property": "relaxed structure and formation energy", "method": {"name": "r²SCAN", "program": "dft", "known_error": "On alloys and other crystals with few anions or none in our tests, it missed measured formation enthalpies by 0.05 eV per atom and volumes by 1.5% on average. Its competing phases and elements may have used any of our builds. Put on one zero, their energies agreed within 0.13 meV per atom in nine of ten, but about one magnetic run in fifty ended in another state."}, "notes": ["A learned potential took the relaxation's first steps, and DFT finished it. No distortion of lower symmetry was looked for, except any that an order of spins or orbitals brings, so the crystal may be unstable against one.", "The values with spin–orbit coupling rest on a further run, with no atom moved. All the others leave it out.", "The hull is built from a list of measured and predicted phases of these elements, in the same method. Most of those were relaxed by a learned potential and then loosely by DFT, which in a few left the potential's cell as it was.", "In our tests the cohesive energies of 22 transition metals missed by 0.4 eV per atom on average, and a compound carries its elements' errors in proportion.", "The states at the Fermi level are averaged over about 0.1 eV.", "A label such as Ba1 counts that element's sites, in the structure's order.", "The formation energy is relative to bcc Ba, fcc Pd (ferromagnetic in r²SCAN, unlike the real metal; the moments lower that metal by about 10 meV per Pd atom) and fcc Au.", "Our list of phases has no other structure of this formula, so none was compared."], "values": {"formation_energy_eV_per_atom": -0.522, "energy_above_hull_meV_per_atom": 34, "cohesive_energy_eV_per_atom": 3.25, "band_gap_eV": 0.0, "states_at_fermi_level_per_eV_per_atom": 0.62, "unenhanced_sommerfeld_coefficient_mJ_per_K2_per_mol_of_atoms": 1.47, "density_g_per_cm3": 6.24, "volume_Å3_per_atom": 37.1, "magnetic_order": "none", "formation_energy_with_spin_orbit_eV_per_atom": -0.519, "band_gap_with_spin_orbit_eV": 0.0, "states_at_fermi_level_with_spin_orbit_per_eV_per_atom": 0.65, "dimensions_of_bonding": 3, "is_polar": false, "nearest_neighbours_Å": {"Ba–Pd": 3.31, "Ba–Au": 3.39}, "neighbours": {"Ba1": "2 Pd at 3.32 Å, 2 Au at 3.39 Å and 6 Ba (1 at 3.84, 4 at 3.96 and 1 at 4.08 Å)", "Ba2": "4 Pd (2 at 3.34 and 2 at 3.39 Å), 2 Au at 3.49 Å and 6 Ba (1 at 3.72, 4 at 3.87 and 1 at 4.08 Å)", "Ba3": "3 Pd (1 at 3.31 and 2 at 3.36 Å), 2 Au at 3.42 and 3.46 Å and 6 Ba at 3.79 to 4.08 Å", "Pd1": "8 Ba (4 at 3.31 and 4 at 3.34 Å) [cube]", "Pd2": "8 Ba (2 at 3.32, 4 at 3.36 and 2 at 3.39 Å) [cube]", "Au": "8 Ba at 3.39 to 3.49 Å"}, "shortest_distances_of_other_pairs_Å": {"Pd–Pd": 3.96, "Pd–Au": 3.98}, "lowest_mixture_of_other_formulas": [{"formula": "Ba2Pd", "space_group": "R3m", "share_of_atoms": 0.692, "formation_energy_eV_per_atom": -0.452, "structure_is_from": "OQMD"}, {"formula": "BaAu", "space_group": "Pnma", "share_of_atoms": 0.308, "formation_energy_eV_per_atom": -0.789, "structure_is_from": "the Materials Project"}], "energy_above_that_mixture_meV_per_atom": 34}, "structure": {"cell": {"a": 11.084, "b": 15.725, "c": 5.535}, "sites": [["Ba", "4i", 0, 0.1222, 0], ["Ba", "4i", 0, 0.3816, 0], ["Ba", "8q", 0.2444, 0.3796, 0.5], ["Pd", "2c", 0.5, 0, 0.5], ["Pd", "4g", 0.2447, 0, 0], ["Au", "4j", 0, 0.2468, 0.5]], "relaxed_in": "r²SCAN", "before_relaxation": {"source": "a calculated one from the Alexandria database", "space_group": "Cmmm", "cell": {"a": 11.258, "b": 15.912, "c": 5.583}, "sites": [["Ba", "4i", 0, 0.1223, 0], ["Ba", "4i", 0, 0.3815, 0], ["Ba", "8q", 0.2445, 0.3793, 0.5], ["Pd", "2c", 0.5, 0, 0.5], ["Pd", "4g", 0.2443, 0, 0], ["Au", "4j", 0, 0.247, 0.5]]}}, "notes_on_the_results": {"notes": ["No lower state came from starting with parallel spins."]}, "run_times": {"relaxation_and_ground_state": ["The learned potential PET-MAD, first guess at the structure, which DFT may not use (13 atoms): 18 s on 4 vCPUs (AMD EPYC).", "r²SCAN single point, 2 runs (13 atoms): 22 s (80 k-points, light settings) and 43 s (16 k-points, spin-polarised) on 4 vCPUs (AMD EPYC).", "r²SCAN single point, 2 runs (13 atoms, 80 k-points, spin-polarised, light settings): 13 to 16 s each on 16 vCPUs (AMD EPYC).", "r²SCAN relaxation, 2 runs (13 atoms): 19 s (225 k-points, 4 steps) and 20 s (105 k-points, 5 steps) on 16 vCPUs (AMD EPYC).", "r²SCAN single point with band energies (13 atoms, 96 k-points, bands at 102 k-points): 27 s on 16 vCPUs (AMD EPYC).", "r²SCAN single point with density of states (13 atoms, 54 k-points, 432-point k-mesh for the density of states): 15 s on 16 vCPUs (AMD EPYC).", "r²SCAN+SOC single point with density of states (13 atoms, 54 k-points, 432-point k-mesh for the density of states): 61 s on 16 vCPUs (AMD EPYC).", "Together these used 51 vCPU-minutes."]}}